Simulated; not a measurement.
{"formula": "C12H14AgF6N6P", "space_group": "C2/c", "property": "band gap under pressure", "method": {"name": "r²SCAN+rVV10, from cells of slightly less and more volume with the shape and atoms relaxed, at 0 K", "program": "dft", "known_error": "In our tests of r²SCAN on nine mostly stiff crystals without moments, the gap's dE/d ln V was on average 1.0 eV from the measured one and its dE/dP 7 meV per GPa, though a soft crystal's error per GPa can be many times that."}, "notes": ["Its molecules, chains or layers are only weakly bound to one another, so the modulus, and any slope per GPa, is rough.", "The remaining notes are on the crystal's structure and ground state.", "r²SCAN+rVV10 puts Cu's and Ag's filled d levels too high, so such a compound's gap is typically 0.6 to 1.1 eV too narrow, and can close."], "caution": "Some of these results are doubtful; see the notes after them.", "values": {"gap_slope_with_pressure_meV_per_GPa": -62.3, "gap_slope_with_log_volume_eV": 1.17, "least_direct_gap_slope_with_log_volume_eV": 1.5, "hydrostatic_bulk_modulus_GPa": 18.7}, "structure": {"cell": {"a": 15.405, "b": 6.418, "c": 15.743, "beta": 106.89}, "sites": [["Ag", "4c", 0.25, 0.25, 0], ["C", "8f", 0.0322, 0.0575, 0.4277], ["C", "8f", 0.0562, 0.1459, 0.0621], ["C", "8f", 0.1524, 0.1563, 0.5619], ["C", "8f", 0.1632, 0.3513, 0.5248], ["C", "8f", 0.2227, 0.0644, 0.3485], ["C", "8f", 0.2363, 0.2546, 0.3125], ["P", "4e", 0, 0.5687, 0.25], ["N", "8f", 0.0949, 0.0073, 0.5143], ["N", "8f", 0.2028, 0.1074, 0.6444], ["N", "8f", 0.2256, 0.4856, 0.5696], ["H", "8f", 0.0174, 0.0873, 0.8901], ["H", "8f", 0.0438, 0.2899, 0.0232], ["H", "8f", 0.063, 0.1622, 0.3906], ["H", "8f", 0.1041, 0.1779, 0.1264], ["H", "8f", 0.1227, 0.3998, 0.4596], ["H", "8f", 0.1722, 0.0467, 0.8131], ["H", "8f", 0.1955, 0.2975, 0.2463], ["F", "4e", 0, 0.317, 0.25], ["F", "4e", 0, 0.8202, 0.25], ["F", "8f", 0.0559, 0.4323, 0.6774], ["F", "8f", 0.0947, 0.4298, 0.8298]], "relaxed_in": "r²SCAN+rVV10", "starting_structure": "a measured one from the Crystallography Open Database"}, "ground_state": {"method": "r²SCAN+rVV10", "program": "dft", "energy_above_hull_meV_per_atom": 222, "band_gap_eV": 2.16, "magnetic_order": "none"}, "notes_on_the_results": {"notes": ["With 2% less and more volume (steps of 0.02 in ln V), and the shape and atoms relaxed, the pressure changes by +0.41 and −0.34 GPa, which is a bulk modulus of 18.7 GPa. Each 1% of volume changes a by 0.47%, b by 0.25% and c by 0.31%, and the angles too.", "The r²SCAN+rVV10 gap changes by −25 meV when squeezed and by +21 meV when stretched, so dE/d ln V is 1.17 eV and dE/dP is −62.3 meV per GPa.", "The least direct gap changes by −31 meV when squeezed and by +29 meV when stretched, so its dE/d ln V is 1.50 eV and its dE/dP is −80.1 meV per GPa.", "Its elastic constants didn't settle whether the structure is mechanically stable, and these results are for it with its symmetry kept.", "The remaining notes are on the crystal's structure and ground state.", "Its volume ends 5% smaller than in the measured structure from which it began. The calculation leaves out thermal and zero-point expansion."]}, "run_times": {"this_property": ["r²SCAN+rVV10 relaxation in a fixed cell, 9 runs (80 atoms, 48 k-points): from 23 s (2 steps) to 86 s (9 steps) on 16 vCPUs (AMD EPYC), summing to 8.3 min.", "r²SCAN+rVV10 single point with band energies, 3 runs (80 atoms, 15 k-points): from 18 s to 20 s (both of those: bands at 27 k-points) on 16 vCPUs (AMD EPYC), summing to 58 s.", "Together these used 2.5 vCPU-hours."]}}